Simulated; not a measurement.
{"title": "The residual resistivity of NiAl (CsCl type) with Al on sites of Ni, 11.8 for each 100 of all its sites, which is 24% of its Ni sites", "composition, at.%": {"Ni": 38.2, "Al": 61.8}, "the perfect crystal": "NiAl (CsCl type), Pm-3m (221)", "series": ["The residual resistivity of NiAl (CsCl type) with Al on sites of Ni", "The residual resistivity of NiAl (CsCl type) with defects, about 12 for each 100 of all the crystal's sites", "The residual resistivity of aluminides with Al on sites of the other element, about 12 for each 100 of all the crystal's sites"], "method": "The Kubo–Greenwood formula, summed by our own script on the levels and velocities of plane-wave PAW DFT in VASP 6.6.1, in r²SCAN, PBEsol and LDA, all on structures that PBEsol relaxed at 400 eV on 2×2×2 k-points. Each method has one self-consistent run on each cell, on 8 other inequivalent k-points, at 400 eV, with a Gaussian smearing of 0.1 eV and the PBE PAW datasets Al and Ni. These cells have no spin, since PBEsol, begun with parallel moments, had kept none over 0.15 μB by the end of its relaxation, though its iterations can lose weak ones. A periodic cell conducts perfectly by itself, so each one's conductivity, as a mean over directions, was summed with an added scattering rate η of 0.1 to 0.5 eV (a Lorentzian's half width), and fitted to 1/(ρ + aη) + cη. The result is the cells' mean ρ, and the extrapolation is our own. The atoms are at rest, so it leaves out phonons, as well as grain boundaries, surfaces, spin–orbit coupling and localisation beyond the cell.", "structures found by": "Three supercells of different shapes each had 106 Ni and 106 Al sites. In each, 25 random Ni atoms were replaced by Al. Each cell was shaken and relaxed on the learned potential PET-MAD, and PBEsol then relaxed its atoms and its cell. The disorder is frozen in, and wasn't annealed. We didn't calculate whether the crystal would hold so much, or would hold it in this form, so a real film may instead have other defects, clusters or a second phase.", "our tests": "We compared about 680 of our results with about 3 defects for each 100 sites, in PBEsol, with the dilute limit by another method and program, which they needn't match exactly. In hosts with ample carriers, about 530 defects with no spin gave a median of 0.99 times that limit, with four fifths between 0.78 and 1.22 times, and all between 0.3 and 2.5. Another 70 weak scatterers, whose limit is under 5 µΩ·cm, gave 0.8 to 2.3 times, and 34 that were run with spin 0.2 to 1.9. In semimetals and other hosts with few carriers, 46 gave 0.1 to 3.3 times. That leaves out the cases that we call unresolved and ten whose guests lay in another place, and no larger amount was compared. The functionals share these errors, so their spread is no bound on them.", "lab check": "This method narrowly passed its lab check on crystals. r²SCAN (or PBEsol, for three with moments) was off by a factor of 1.32 on average, where our limit for passing is 1.35, against the measured residual resistivities of 21 crystals with 2 to 26% of vacancies or solutes. It gave 0.6 to 1.3 times the measured value, but 3.5 times for one nitride whose perfect crystal is unstable. It put in the right order all ten pairs that differ only in amount, and whose measured values differ by over 20%. None had interstitials or exchanged atoms, and none was of NiAl, TiN, Ru, Mo, Rh or Ir.", "doubts": ["Some of these results are doubtful; see the notes after them."], "results": {"r²SCAN": {"the residual resistivity, in µΩ·cm": 43.9, "the same from each cell alone, µΩ·cm": [42.1, 44.9, 44.6], "the same from η of 0.2 to 0.6 eV, µΩ·cm": 47.9, "the same for the perfect crystal, which should give zero, µΩ·cm": 0.3, "states at the Fermi level, per eV and atom": 0.28, "the perfect crystal's states there": 0.38}, "PBEsol": {"the residual resistivity, in µΩ·cm": 42.4, "the same from each cell alone, µΩ·cm": [41.4, 43.2, 42.7], "the same from η of 0.2 to 0.6 eV, µΩ·cm": 46.4, "the same for the perfect crystal, which should give zero, µΩ·cm": 0.3, "states at the Fermi level, per eV and atom": 0.3, "the perfect crystal's states there": 0.39}, "LDA": {"the residual resistivity, in µΩ·cm": 41.5, "the same from each cell alone, µΩ·cm": [41.0, 42.2, 41.3], "the same from η of 0.2 to 0.6 eV, µΩ·cm": 45.4, "the same for the perfect crystal, which should give zero, µΩ·cm": 0.3, "states at the Fermi level, per eV and atom": 0.3, "the perfect crystal's states there": 0.39}}, "the methods' range, as % of their mean": 6, "the resistivity over the number of defects for each 100 of all the sites, µΩ·cm": {"r²SCAN": 3.7, "PBEsol": 3.6, "LDA": 3.5}, "each element's rough share of the states at the Fermi level within the atoms' spheres, in r²SCAN, %": {"Ni": 82, "Al": 18}, "the relaxed cells, in PBEsol": {"density, g/cm³": 5.11, "the perfect crystal's density, g/cm³": 6.1, "swelling over the perfect crystal with as many sites, % by volume (unsure by 0.5 points or more)": 8.8, "the largest principal strain of any cell against the perfect crystal, at equal volumes, % (unsure by up to 2 points)": 5.9, "rms move of the atoms from their sites, Å": 0.26, "shortest and typical distance from an atom of the first element to the nearest of the second, Å": {"Ni–Ni": [2.6, 2.78], "Ni–Al": [2.35, 2.44], "Al–Al": [2.52, 2.63]}}, "the first cell": {"vectors, Å": [[0.044, -11.86, 5.597], [3.093, -5.947, -11.204], [15.299, 2.908, 2.793]], "atoms, Å": [["Al", 5.05, -10.82, -7.11], ["Al", 4.72, -16.36, -4.12], ["Al", 5.06, -13.4, -4.15], ["Al", 3.16, -14.64, -2.74], ["Al", 4.84, -13.19, -1.38], ["Al", 3.25, -11.97, -5.55], ["Al", 4.9, -10.6, -4.12], ["Al", 4.72, -10.51, -1.42], ["Al", 4.49, -10.52, 1.31], ["Al", 4.24, -10.6, 4.1], ["Al", 3.43, -9.28, -8.35], ["Al", 4.4, -7.25, -7.02], ["Al", 4.49, -7.55, -4.16], ["Al", 4.72, -7.6, -1.43], ["Al", 4.64, -7.69, 1.28], ["Al", 4.66, -7.65, 4.14], ["Al", 4.77, -4.35, -6.97], ["Al", 2.87, -5.58, -5.56], ["Al", 4.88, -4.33, -4.1], ["Al", 2.94, -5.78, -2.8], ["Al", 4.89, -4.56, -1.44], ["Al", 4.48, -4.36, 1.29], ["Al", 7.79, -10.33, -7.09], ["Al", 4.53, -13.3, 1.35], ["Al", 2.96, -3.03, -2.79], ["Al", 4.34, -1.42, -1.34], ["Al", 4.35, -1.5, 1.38], ["Al", 7.49, -16.59, -4.16], ["Al", 7.82, -13.5, -4.24], ["Al", 7.96, -13.28, -1.44], ["Al", 7.75, -10.34, -4.32], ["Al", 7.66, -10.33, -1.34], ["Al", 7.87, -10.39, 1.37], ["Al", 6.22, -11.93, 2.88], ["Al", 8.04, -10.51, 4.2], ["Al", 7.92, -7.48, -7.16], ["Al", 6.07, -8.85, -5.73], ["Al", 7.89, -7.56, -4.13], ["Al", 7.64, -7.53, -1.41], ["Al", 7.65, -7.67, 1.3], ["Al", 7.48, -7.8, 4.07], ["Al", 6.04, -9.44, 5.52], ["Al", 10.6, -13.68, -4.2], ["Al", 7.83, -4.63, -7.13], ["Al", 6.25, -6.09, -5.56], ["Al", 7.71, -4.55, -3.99], ["Al", 7.73, -4.53, -1.38], ["Al", 7.81, -4.37, 1.32], ["Al", 6.15, -5.95, 2.65], ["Al", 10.68, -10.15, -7.13], ["Al", 6.43, -2.8, -5.52], ["Al", 8.1, -13.16, 1.5], ["Al", 8.09, -1.42, -1.37], ["Al", 6.21, -2.72, -0.07], ["Al", 7.93, -1.39, 1.37], ["Al", 10.72, -7.36, -7.09], ["Al", 7.86, 1.31, 1.36], ["Al", 10.8, -13.32, -1.41], ["Al", 10.76, -10.1, -4.31], ["Al", 9.37, -11.7, -2.89], ["Al", 10.9, -10.24, -1.35], ["Al", 10.86, -10.29, 1.4], ["Al", 10.83, -10.13, 4.17], ["Al", 10.72, -7.38, -4.2], ["Al", 10.72, -7.39, -1.38], ["Al", 10.68, -7.39, 1.38], ["Al", 10.59, -7.4, 4.06], ["Al", 13.6, -13.47, -4.13], ["Al", 10.73, -4.65, -7.1], ["Al", 10.78, -4.67, -4.09], ["Al", 10.62, -4.62, -1.39], ["Al", 10.44, -4.74, 1.51], ["Al", 10.33, -4.57, 4.17], ["Al", 9.32, -3.11, -5.51], ["Al", 10.88, -13.2, 1.42], ["Al", 10.73, -1.54, -1.5], ["Al", 10.74, -1.4, 1.58], ["Al", 13.84, -7.3, -6.94], ["Al", 10.71, 1.68, 1.49], ["Al", 13.55, -13.43, -1.37], ["Al", 11.87, -12.07, -5.66], ["Al", 13.43, -10.35, -4.22], ["Al", 13.63, -10.25, -1.39], ["Al", 13.68, -10.27, 1.38], ["Al", 13.71, -10.07, 4.16], ["Al", 13.65, -7.48, -4.25], ["Al", 13.66, -7.45, -1.33], ["Al", 13.8, -7.32, 1.41], ["Al", 13.97, -7.41, 4.16], ["Al", 14.02, -7.43, 7.01], ["Al", 13.65, -4.4, -7.0], ["Al", 13.48, -4.39, -4.26], ["Al", 13.64, -4.49, -1.32], ["Al", 14.14, -4.59, 1.4], ["Al", 14.2, -4.7, 4.21], ["Al", 12.18, -5.96, 5.54], ["Al", 17.18, -10.64, -4.24], ["Al", 13.59, -1.43, -4.19], ["Al", 13.73, -1.59, -1.4], ["Al", 12.09, -3.11, 0.17], ["Al", 13.77, -1.37, 1.54], ["Al", 12.33, -3.28, 2.91], ["Al", 13.57, -1.34, 4.29], ["Al", 12.26, 0.09, 0.01], ["Al", 13.72, 1.71, 1.5], ["Al", 17.02, -4.52, -6.99], ["Al", 16.97, -13.28, -1.44], ["Al", 15.2, -11.87, -2.85], ["Al", 16.66, -10.34, -1.35], ["Al", 16.61, -10.32, 1.37], ["Al", 1.33, -13.29, 1.3], ["Al", 15.38, -9.21, -5.55], ["Al", 16.76, -7.52, -4.15], ["Al", 16.81, -7.59, -1.41], ["Al", 1.62, -10.47, -1.5], ["Al", 1.64, -10.49, 1.34], ["Al", 1.55, -10.41, 4.24], ["Al", 17.13, -4.76, -4.21], ["Al", 15.14, -5.91, -2.87], ["Al", 1.84, -7.8, -4.24], ["Al", 1.64, -7.59, -1.43], ["Al", 1.7, -7.45, 1.33], ["Al", 4.88, -13.51, -7.05], ["Al", 15.42, -3.04, -5.57], ["Al", 16.5, -1.12, -4.15], ["Al", 15.43, -3.19, -2.77], ["Al", 16.37, -1.2, -1.37], ["Al", 1.16, -4.48, -1.37], ["Al", 1.79, -4.75, 1.28], ["Al", 1.25, -1.52, -1.32], ["Al", 4.61, -7.39, -9.78], ["Ni", 18.37, -8.88, -5.55], ["Ni", 3.16, -17.72, -5.47], ["Ni", 3.32, -14.67, -5.38], ["Ni", 3.18, -12.06, -2.9], ["Ni", 3.02, -12.01, -0.1], ["Ni", 2.87, -12.12, 2.75], ["Ni", 3.44, -9.35, -5.74], ["Ni", 3.25, -9.21, -2.88], ["Ni", 3.11, -9.04, -0.12], ["Ni", 3.08, -8.98, 2.69], ["Ni", 2.83, -5.61, -8.13], ["Ni", 3.26, -6.0, -0.22], ["Ni", 3.5, -6.13, 2.69], ["Ni", 3.07, -3.05, -5.51], ["Ni", 2.94, -3.1, -0.24], ["Ni", 2.81, -0.05, 0.02], ["Ni", 6.29, -14.97, -5.55], ["Ni", 6.4, -14.82, -2.59], ["Ni", 6.51, -12.04, -5.65], ["Ni", 6.55, -11.91, -2.83], ["Ni", 6.36, -12.01, 0.16], ["Ni", 6.0, -8.84, -8.27], ["Ni", 6.19, -8.95, -2.91], ["Ni", 6.12, -9.09, 0.02], ["Ni", 6.05, -9.4, 2.89], ["Ni", 6.12, -6.06, -8.2], ["Ni", 6.18, -6.17, -2.96], ["Ni", 6.17, -6.04, 0.07], ["Ni", 6.32, -2.69, -2.7], ["Ni", 6.16, -2.88, 2.47], ["Ni", 6.15, -0.11, -0.15], ["Ni", 9.21, -15.15, -2.98], ["Ni", 9.33, -11.87, -5.68], ["Ni", 9.4, -11.75, -0.09], ["Ni", 9.54, -11.72, 2.81], ["Ni", 9.27, -8.85, -5.69], ["Ni", 9.26, -9.03, -2.76], ["Ni", 9.29, -8.93, -0.04], ["Ni", 9.25, -8.9, 2.73], ["Ni", 9.19, -8.84, 5.58], ["Ni", 9.25, -6.03, -8.64], ["Ni", 9.1, -5.91, -5.55], ["Ni", 9.16, -6.02, -2.74], ["Ni", 9.05, -6.08, -0.01], ["Ni", 8.75, -6.11, 2.87], ["Ni", 9.29, -3.08, -2.87], ["Ni", 9.47, -2.94, 0.08], ["Ni", 9.29, -2.87, 2.8], ["Ni", 9.63, 0.06, 0.0], ["Ni", 12.13, -14.88, -2.75], ["Ni", 12.01, -11.91, -3.0], ["Ni", 12.3, -11.81, -0.05], ["Ni", 12.29, -11.79, 2.95], ["Ni", 12.2, -8.74, -5.74], ["Ni", 12.21, -8.78, -2.8], ["Ni", 12.25, -8.77, 0.08], ["Ni", 12.26, -8.66, 2.79], ["Ni", 12.18, -8.53, 5.63], ["Ni", 12.39, -5.93, -8.38], ["Ni", 12.24, -5.98, -5.64], ["Ni", 12.35, -5.99, -2.75], ["Ni", 12.24, -5.75, 0.17], ["Ni", 12.25, -5.79, 2.95], ["Ni", 11.94, -3.03, -5.59], ["Ni", 12.17, -3.01, -2.75], ["Ni", 12.19, 0.21, 2.85], ["Ni", 15.38, -14.68, -2.66], ["Ni", 15.06, -11.86, -0.17], ["Ni", 14.95, -11.71, 2.82], ["Ni", 15.24, -9.13, -3.0], ["Ni", 15.17, -8.84, -0.05], ["Ni", 15.28, -8.85, 2.7], ["Ni", 15.39, -8.92, 5.62], ["Ni", 15.24, -5.68, -5.47], ["Ni", 15.35, -6.01, -0.22], ["Ni", 15.58, -6.13, 2.75], ["Ni", 15.62, -6.09, 5.57], ["Ni", 15.62, -3.28, -0.25], ["Ni", 15.03, -2.86, 2.94], ["Ni", 14.84, 0.19, -0.03], ["Ni", 15.41, -0.2, 3.11]]}, "notes_on_the_results": {"doubts": ["A cell changed its shape by 6%, which a film's surroundings might not allow."]}, "run_times": ["relaxations with the learned potential PET-MAD, and not DFT, 4 runs (212 atoms): 32 to 4,544 s each on 4 vCPUs (AMD EPYC, Intel Xeon).", "PBEsol test for moments, in VASP, 4 runs (212 atoms): 1,411 to 1,815 s each on 32 vCPUs (AMD EPYC, Intel Xeon).", "PBEsol relaxation, in VASP, 4 runs (212 atoms): 535 to 3,581 s each on 32 vCPUs (AMD EPYC).", "r²SCAN single point with optical matrix elements, in VASP, 6 runs (212 atoms): 1,420 to 4,125 s each on 32 vCPUs (AMD EPYC, Intel Xeon).", "PBEsol single point with optical matrix elements, in VASP, 6 runs (212 atoms): 1,137 to 2,456 s each on 32 vCPUs (AMD EPYC).", "LDA single point with optical matrix elements, in VASP, 6 runs (212 atoms): 1,531 to 3,003 s each on 32 vCPUs (AMD EPYC, Intel Xeon)."]}